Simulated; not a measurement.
{"formula": "Th3Si2", "space_group": "P4/mbm", "property": "relaxed structure and ground state", "method": {"name": "r²SCAN0", "program": "dft", "in_general": "The crystal is relaxed with density functional theory in a plane-wave PAW code, using r²SCAN0, a hybrid of r²SCAN with a quarter of exact exchange, with spin. DFT starts from a learned potential's guess (PET-MAD or PET-OMat) where that lies near the starting structure, and from the starting structure too where the guess goes far. A few collinear magnetic orders are tried wherever a moment survives, and the relaxation keeps the starting symmetry unless such an order lowers it. All this is at 0 K, for perfectly ordered crystals, without zero-point energy, spin–orbit coupling, a Hubbard U or long-range dispersion forces. Here r²SCAN relaxes each crystal first and searches its magnetic orders. r²SCAN0 then relaxes it again on a coarser k-mesh, and its energy is corrected to the usual mesh by the change that r²SCAN shows between the two. In HSE06, where we tested it, that leaves an error of about 2 meV per atom in an insulator, and up to 20 in a metal. Where both functionals give a crystal no moments and a gap of over 0.15 eV, and r²SCAN shows that the coarser mesh displaces its structure, that is corrected in the same way."}, "notes": ["Thorium has no stable isotope, so this crystal is radioactive.", "r²SCAN0 began from r²SCAN's result, and ran on a coarser k-mesh. Its energy is corrected to the usual mesh by the change that r²SCAN shows between the two, which in a metal leaves it uncertain by 5 to 20 meV per atom."], "values": {"volume_Å3_per_atom": 25.75, "density_g_per_cm3": 9.7, "formation_energy_eV_per_atom": -0.8, "band_gap_eV": 0.0, "magnetic_order": "none"}, "structure": {"cell": {"a": 7.887, "c": 4.139}, "sites": [["Th", "2a", 0, 0, 0], ["Th", "4h", 0.1787, 0.6787, 0.5], ["Si", "4g", 0.3868, 0.8868, 0]], "relaxed_in": "r²SCAN0", "starting_structure": "a calculated one from the Materials Project", "before_relaxation": {"space_group": "P4/mbm", "cell": {"a": 7.867, "c": 4.156}, "sites": [["Th", "2a", 0, 0, 0], ["Th", "4h", 0.1811, 0.6811, 0.5], ["Si", "4g", 0.3875, 0.8875, 0]]}}, "notes_on_the_results": {"notes": ["Relaxed Th₃Si₂: space group P4/mbm, 10 atoms in the primitive cell, 25.75 Å³ per atom, 9.70 g/cm³", "Neighbours: Th1 has 4 Si at 3.18 Å and 8 Th at 3.56 Å. Th2 has 6 Si (2 at 3.11 and 4 at 3.14 Å) and 11 Th at 3.56 to 4.14 Å. Si has 1 Si at 2.53 Å and 8 Th (2 at 3.11, 4 at 3.14 and 2 at 3.18 Å).", "Formation energy: −0.800 eV per atom, from fcc Th (space group Fm-3m) and Si (space group Fd-3m).", "Magnetism: no moments. No lower state with moments came from a search in r²SCAN.", "r²SCAN had relaxed the crystal to 25.72 Å³ per atom.", "Band gap (r²SCAN0): none, so it is a metal."]}, "run_times": {"this_calculation": ["The learned potential PET-MAD, first guess at the structure, which DFT may not use (10 atoms): 13 s on 4 vCPUs (AMD EPYC).", "r²SCAN single point, 10 runs (10 atoms): from 6 s (54 k-points) to 60 s (160 k-points, spin-polarised, light settings) on 4 vCPUs, summing to 2.8 min.", "r²SCAN single point, 3 runs (20 atoms, spin-polarised, light settings): from 12 s to 23 s (both of those: 96 k-points) on 16 vCPUs (AMD EPYC), summing to 52 s.", "r²SCAN relaxation (10 atoms, 160 k-points, 5 steps): 5 s on 16 vCPUs (AMD EPYC 9R45).", "r²SCAN0 relaxation (10 atoms, 54 k-points, 5 steps): 8.7 min on 16 vCPUs (AMD EPYC).", "Together these used 2.8 vCPU-hours."]}}